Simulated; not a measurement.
{"material": "amorphous SiO₂/largely crystalline HfO₂ with an oxide layer of 50% La and 50% Sr", "family": "dipole layers between amorphous silica and largely crystalline hafnia", "design": {"dopant": "La", "codopant": "Sr", "share": 50}, "added_cations_1e14_per_cm2": {"La": 3.63, "Sr": 3.63}, "method": "Learned potentials made this structure. NEP89 quenched the two films, and PET-MAD relaxed them, and then, with every mass set to 25 u, melted the middle of the stack at 5000 K, held it at 3200 K for 4.5 ps, cooled it to 1400 K in 9 ps and then to 100 K, and relaxed it. r²SCAN at 500 eV (PAW, Γ point, dipole correction) then relaxed it for up to 12 steps, towards 0.12 eV/Å. Atoms tagged 0 stayed where the potentials put them, and those tagged 2 moved as one body. The undoped stacks' and crystalline oxides' values were calculated beforehand in the DFT code, with the same PAW files. A threshold shift is the vacuum step of a blank, which is the same stack with a layer of HfO₂, less this stack's.", "check_against_measurements": "This method missed its check: for six elements, differences between mean shifts were 0.32 V off, where 0.25 was allowed and predicting no change gives 0.44. That supports a large change's direction, and not its size. The other quantities are unchecked. Measured with Sr alone, in other stacks: the most negative of five caps of unknown dose (Kirsch et al., Applied Physics Letters, 2008), whose shifts were 0.25 to 0.6 V in size (Sivasubramani et al., VLSI Symposium 2007).", "limits": "There is no silicon channel, gate metal or fixed charge, and the layer was put at the interface by hand. The potentials have no explicit long-range electrostatics. PET-MAD's energies favour large dipoles more than r²SCAN's do, so it probably exaggerates differences between layers. The slab's free faces can set its gap. The melt's height is fixed by an assumed volume for each oxide, which the added thickness mostly repeats.", "note": "This is one small glass. Its step scatters from glass to glass by 0.6 to 1.2 V, depending on the layer, so only the mean of many is a prediction. A state's shares are as the DFT code divides it among the atoms, and another division would give other shares.", "zero_of_the_shifts": "The blank only adds HfO₂ to HfO₂, which should shift nothing, yet its vacuum step lies 0.26 ± 0.05 V from that of the stack with no layer, for an unknown cause. So the zero of these shifts is unsure by about that much, and those from the blank were mostly more negative than the measured ones.", "threshold_shift_of_all_cells_V": {"mean": -0.976, "standard_error": 0.083, "cells": 127, "mean_from_the_stack_with_no_layer": -0.716}, "r2SCAN": {"vacuum_step_hafnia_less_silica_eV": -0.233, "slab_gap_eV": 4.189, "highest_filled_state_shares": {"Si": 0.0, "O": 0.95, "Hf": 0.05, "Sr": 0.0, "La": 0.0}, "lowest_empty_state_shares": {"Si": 0.17, "O": 0.63, "Hf": 0.03, "Sr": 0.03, "La": 0.14}, "threshold_shift_V": -1.275, "largest_force_left_eV_per_angstrom": 0.079, "dopants": {"La": {"effective_coordination_number": 5.43, "oxygen_bond_angstrom": 2.442, "share_of_its_oxygens_on_Si": 0.56, "share_of_its_oxygens_on_Hf": 0.5}, "Sr": {"effective_coordination_number": 5.55, "oxygen_bond_angstrom": 2.522, "share_of_its_oxygens_on_Si": 0.54, "share_of_its_oxygens_on_Hf": 0.54}}, "Si_O_Si_bridges": 42, "oxygens_on_one_Si": 13, "O_O_bonds": 0}, "structure_from_the_learned_potentials": {"cell_angstrom": [10.5, 10.5, 30.0], "elements": "Si O O O O O O Si O Si O O Si O Si Si O O O O O O O Si O Si Si Si O Si O O Si O Si O O O Si Si O O O O O O Si Si O O O O O O Si Si O O O O O Si Si O O O O Si O Si O Si O Hf Hf O Hf Hf Hf O O Hf Hf O O Hf Hf O Hf O O O O O O O Hf O Hf Hf O O O Hf O O O O O O Hf O O Hf O O O Hf O O O Hf O O O Hf O Hf O O O O O O O Hf Hf O Hf Hf O O O O O Sr Sr O La La La O O Sr Sr O O La O O O O", "tags": "000101010101000101100110101010011100000101101001111000110010110010111110122221212221221211212122211112212211221111111222222112211121212112212111111111111111111111", "positions_angstrom": [[4.192, 7.309, 6.512], [10.113, 2.678, 7.188], [5.676, 0.878, 5.39], [5.831, 3.617, 11.589], [7.445, 2.252, 6.895], [6.458, 6.08, 12.507], [2.158, 2.069, 6.666], [6.302, 9.403, 11.23], [2.629, 6.923, 6.284], [9.612, 3.151, 16.65], [1.363, 6.406, 8.612], [2.426, 0.252, 11.517], [7.486, 5.762, 8.846], [6.693, 7.176, 8.733], [5.198, 10.013, 6.209], [9.02, 9.063, 10.373], [8.448, 8.192, 6.645], [7.59, 5.164, 10.317], [7.812, 10.137, 13.943], [10.499, 6.681, 6.245], [5.989, 3.708, 5.522], [4.602, 1.701, 10.908], [0.698, 5.115, 10.704], [3.377, 1.341, 7.462], [1.123, 9.953, 15.536], [1.363, 6.176, 6.985], [9.075, 1.595, 10.64], [5.959, 2.256, 6.272], [10.115, 7.839, 10.338], [1.162, 3.162, 7.348], [6.44, 9.789, 7.23], [5.534, 10.2, 15.224], [1.076, 3.547, 10.407], [9.593, 10.496, 10.993], [8.837, 1.728, 7.492], [5.156, 6.067, 6.152], [8.263, 9.516, 9.048], [6.666, 4.734, 7.892], [5.213, 7.354, 9.35], [4.709, 2.495, 16.321], [4.788, 8.552, 5.606], [7.202, 1.362, 19.276], [5.052, 5.979, 10.294], [4.737, 2.256, 7.372], [7.752, 8.569, 11.318], [1.644, 3.34, 8.904], [6.424, 5.077, 6.298], [6.199, 1.888, 11.5], [5.92, 1.447, 13.113], [3.534, 8.531, 16.732], [3.715, 2.346, 17.611], [8.926, 6.031, 8.163], [8.643, 1.626, 9.1], [3.774, 10.405, 6.878], [6.87, 2.535, 18.213], [0.948, 6.684, 10.173], [4.245, 7.67, 8.109], [7.83, 5.786, 5.797], [5.184, 8.595, 10.379], [1.404, 4.589, 6.661], [6.576, 0.374, 10.753], [6.259, 0.018, 13.842], [8.938, 6.659, 6.652], [8.978, 0.225, 6.88], [9.766, 4.678, 16.063], [2.813, 1.052, 8.959], [5.713, 9.318, 12.751], [3.057, 1.37, 10.573], [2.357, 2.849, 11.154], [6.24, 5.142, 11.25], [1.997, 7.416, 11.111], [8.029, 9.513, 7.438], [4.503, 6.576, 20.209], [9.532, 1.52, 24.184], [4.284, 9.353, 23.082], [0.786, 7.914, 24.607], [6.033, 1.518, 24.184], [1.858, 8.09, 15.816], [9.532, 6.769, 24.182], [4.281, 9.297, 20.818], [2.534, 8.236, 22.79], [7.782, 9.356, 23.086], [2.534, 6.766, 24.18], [4.122, 4.224, 20.955], [0.78, 5.473, 24.549], [0.783, 4.102, 23.081], [9.335, 5.718, 20.486], [7.778, 5.476, 24.556], [3.617, 2.921, 19.466], [9.884, 5.31, 18.656], [7.784, 2.668, 24.61], [5.177, 6.835, 17.526], [6.034, 2.988, 22.794], [2.351, 5.993, 16.2], [7.784, 7.917, 24.61], [4.283, 7.914, 24.608], [7.782, 4.106, 23.084], [5.483, 7.253, 14.891], [5.682, 8.601, 16.433], [4.056, 8.044, 18.885], [0.887, 9.713, 20.882], [2.533, 2.986, 22.789], [4.281, 2.665, 24.608], [4.288, 5.782, 15.632], [7.778, 0.226, 24.558], [9.521, 0.267, 22.599], [5.131, 4.043, 16.029], [7.446, 6.342, 19.645], [0.786, 2.664, 24.608], [2.529, 0.262, 22.598], [2.671, 0.147, 20.504], [9.874, 7.565, 20.173], [0.422, 7.485, 17.224], [2.533, 5.662, 20.511], [9.892, 8.306, 14.033], [6.121, 1.875, 16.914], [7.646, 8.19, 16.222], [0.784, 9.352, 23.082], [9.532, 8.24, 22.794], [6.028, 0.265, 22.598], [0.78, 0.223, 24.551], [4.283, 4.103, 23.081], [2.53, 5.512, 22.597], [5.895, 3.679, 18.94], [7.826, 4.248, 21.02], [6.034, 6.766, 24.183], [6.027, 5.515, 22.596], [6.093, 5.206, 20.417], [4.476, 1.328, 20.322], [0.748, 4.762, 20.979], [4.284, 0.223, 24.554], [10.272, 10.25, 18.182], [6.034, 8.239, 22.795], [5.624, 9.361, 18.492], [9.521, 5.516, 22.597], [6.061, 10.401, 20.242], [0.558, 8.6, 19.057], [9.533, 2.99, 22.794], [2.533, 1.517, 24.181], [0.906, 5.202, 17.436], [4.283, 5.472, 24.553], [2.143, 7.249, 19.384], [7.698, 9.681, 20.956], [2.404, 8.016, 13.952], [2.471, 4.6, 18.788], [4.083, 7.173, 12.531], [9.469, 0.94, 20.295], [8.258, 3.225, 17.655], [1.741, 1.052, 17.073], [9.267, 9.96, 15.882], [1.07, 9.198, 12.619], [3.744, 1.86, 15.226], [9.626, 1.784, 15.831], [7.882, 5.97, 17.35], [3.828, 3.035, 13.184], [1.949, 1.828, 19.69], [3.784, 5.249, 13.856], [7.788, 7.61, 13.754], [7.867, 2.209, 11.501], [0.571, 3.129, 17.446], [10.338, 2.59, 10.815], [2.512, 9.692, 18.743]]}, "structure_after_r2SCAN": {"cell_angstrom": [10.5, 10.5, 30.0], "elements": "Si O O O O O O Si O Si O O Si O Si Si O O O O O O O Si O Si Si Si O Si O O Si O Si O O O Si Si O O O O O O Si Si O O O O O O Si Si O O O O O Si Si O O O O Si O Si O Si O Hf Hf O Hf Hf Hf O O Hf Hf O O Hf Hf O Hf O O O O O O O Hf O Hf Hf O O O Hf O O O O O O Hf O O Hf O O O Hf O O O Hf O O O Hf O Hf O O O O O O O Hf Hf O Hf Hf O O O O O Sr Sr O La La La O O Sr Sr O O La O O O O", "tags": "000101010101000101100110101010011100000101101001111000110010110010111110122221212221221211212122211112212211221111111222222112211121212112212111111111111111111111", "positions_angstrom": [[4.192, 7.309, 6.512], [10.113, 2.678, 7.188], [5.676, 0.878, 5.39], [5.838, 3.684, 11.634], [7.445, 2.252, 6.895], [6.437, 6.171, 12.526], [2.158, 2.069, 6.666], [6.283, 9.439, 11.247], [2.629, 6.923, 6.284], [9.46, 3.373, 16.768], [1.363, 6.406, 8.612], [2.46, 0.281, 11.527], [7.486, 5.762, 8.846], [6.693, 7.176, 8.733], [5.198, 10.013, 6.209], [9.0, 9.075, 10.386], [8.448, 8.192, 6.645], [7.58, 5.199, 10.331], [7.732, 10.256, 14.011], [10.499, 6.681, 6.245], [5.989, 3.708, 5.522], [4.603, 1.803, 10.85], [0.678, 5.127, 10.696], [3.377, 1.341, 7.462], [1.007, 10.157, 15.644], [1.363, 6.176, 6.985], [9.057, 1.614, 10.646], [5.959, 2.256, 6.272], [10.098, 7.851, 10.337], [1.162, 3.162, 7.348], [6.44, 9.789, 7.23], [5.407, 10.33, 15.232], [1.066, 3.559, 10.405], [9.574, 10.516, 10.998], [8.837, 1.728, 7.492], [5.156, 6.067, 6.152], [8.263, 9.516, 9.048], [6.666, 4.734, 7.892], [5.213, 7.354, 9.35], [4.607, 2.746, 16.454], [4.788, 8.552, 5.606], [7.058, 1.622, 19.439], [5.04, 6.001, 10.308], [4.737, 2.256, 7.372], [7.738, 8.615, 11.347], [1.644, 3.34, 8.904], [6.424, 5.077, 6.298], [6.172, 1.945, 11.507], [5.85, 1.515, 13.107], [3.386, 8.796, 16.836], [3.557, 2.653, 17.709], [8.926, 6.031, 8.163], [8.643, 1.626, 9.1], [3.774, 10.405, 6.878], [6.73, 2.784, 18.366], [0.935, 6.697, 10.176], [4.245, 7.67, 8.109], [7.83, 5.786, 5.797], [5.198, 8.607, 10.374], [1.404, 4.589, 6.661], [6.533, 0.412, 10.763], [6.176, 0.104, 13.867], [8.938, 6.659, 6.652], [8.978, 0.225, 6.88], [9.6, 4.906, 16.19], [2.813, 1.052, 8.959], [5.687, 9.378, 12.769], [3.066, 1.404, 10.574], [2.344, 2.872, 11.161], [6.236, 5.208, 11.281], [1.976, 7.424, 11.127], [8.029, 9.513, 7.438], [4.358, 6.845, 20.333], [9.372, 1.823, 24.336], [4.124, 9.656, 23.235], [0.626, 8.217, 24.76], [5.873, 1.821, 24.337], [1.747, 8.292, 15.902], [9.372, 7.072, 24.335], [4.13, 9.571, 20.959], [2.374, 8.54, 22.943], [7.622, 9.659, 23.238], [2.374, 7.069, 24.332], [3.958, 4.491, 21.09], [0.62, 5.777, 24.702], [0.623, 4.406, 23.234], [9.187, 5.995, 20.626], [7.618, 5.779, 24.709], [3.466, 3.19, 19.586], [9.747, 5.576, 18.794], [7.624, 2.971, 24.762], [5.0, 7.07, 17.628], [5.874, 3.292, 22.947], [2.216, 6.203, 16.3], [7.624, 8.221, 24.763], [4.123, 8.218, 24.761], [7.622, 4.409, 23.237], [5.37, 7.412, 14.996], [5.545, 8.8, 16.542], [3.908, 8.307, 19.016], [0.738, 9.982, 21.011], [2.373, 3.289, 22.942], [4.121, 2.968, 24.761], [4.153, 5.967, 15.732], [7.618, 0.53, 24.711], [9.361, 0.57, 22.752], [5.074, 4.29, 16.2], [7.283, 6.601, 19.769], [0.626, 2.968, 24.76], [2.369, 0.565, 22.75], [2.526, 0.417, 20.653], [9.704, 7.843, 20.291], [0.327, 7.735, 17.347], [2.384, 5.93, 20.659], [9.837, 8.429, 14.08], [5.978, 2.087, 17.087], [7.516, 8.39, 16.319], [0.624, 9.656, 23.234], [9.372, 8.544, 22.947], [5.868, 0.569, 22.751], [0.62, 0.527, 24.704], [4.123, 4.407, 23.234], [2.37, 5.815, 22.75], [5.765, 3.939, 19.073], [7.677, 4.542, 21.172], [5.874, 7.07, 24.336], [5.867, 5.818, 22.749], [5.941, 5.472, 20.564], [4.328, 1.597, 20.433], [0.592, 5.052, 21.131], [4.124, 0.527, 24.706], [10.145, 10.492, 18.283], [5.874, 8.542, 22.948], [5.487, 9.6, 18.599], [9.361, 5.819, 22.75], [5.902, 10.659, 20.369], [0.42, 8.849, 19.191], [9.373, 3.294, 22.947], [2.373, 1.82, 24.334], [0.758, 5.442, 17.57], [4.123, 5.776, 24.705], [2.002, 7.517, 19.534], [7.533, 9.965, 21.105], [2.37, 8.182, 14.037], [2.288, 4.86, 18.939], [4.058, 7.256, 12.614], [9.314, 1.169, 20.432], [8.12, 3.459, 17.8], [1.615, 1.254, 17.232], [9.177, 10.158, 15.972], [1.039, 9.235, 12.622], [3.711, 2.103, 15.312], [9.433, 2.012, 15.939], [7.698, 6.151, 17.488], [3.806, 3.156, 13.219], [1.811, 2.083, 19.808], [3.699, 5.362, 13.961], [7.722, 7.725, 13.884], [7.847, 2.234, 11.499], [0.424, 3.352, 17.554], [10.325, 2.605, 10.814], [2.382, 9.964, 18.883]]}, "run_times": ["melt and quench of 2 cells with the learned potential PET-MAD, 64 runs (162 atoms): 2,197 to 5,242 s each on 4 vCPUs (AMD EPYC, Intel Xeon).", "r²SCAN relaxation, 128 runs (162 atoms): 117 to 1,333 s each on 16 vCPUs (AMD EPYC, Intel Xeon).", "HSE06 single point, 4 runs (162 atoms): 443 to 691 s each on 16 vCPUs (AMD EPYC)."]}